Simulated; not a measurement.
{"formula": "In2Sn3F8", "space_group": "C2/c", "property": "Mössbauer parameters", "of": {"nucleus": "119Sn"}, "method": {"name": "r²SCAN+rVV10", "program": "dft", "known_error": "In our tests its isomer shifts missed 27 measured ones by 0.12 mm/s on average, and its splittings were typically a quarter off, and too large for tin(II)."}, "notes": ["The parameters are for atoms at rest. Velocities are for the γ ray of 23.87 keV. The splitting has the sign of eQVzz, for the excited level's tabulated quadrupole moment Q of −132 mb (Stone, IAEA, INDC(NDS)-0833, 2021). A site's number counts its element's sites in the structure's order.", "The isomer shift is against CaSnO₃ or SnO₂, from the density at the nucleus by a straight line that is fitted to the measured shifts of 27 sites. How well it ranks similar crystals hasn't been tested.", "Spin–orbit coupling is left out, which can move the gradients at and beside In and Sn. In our tests it moved some heavy elements' by next to nothing, and Bi's in Bi₂Se₃ by over half.", "The remaining notes are on the crystal's structure and ground state.", "The gap of a halide in r²SCAN+rVV10 is typically 25 to 35% too narrow, by our tests."], "caution": "The crystal's structure or ground state is in some doubt; see the notes after the results.", "structure": {"cell": {"a": 12.063, "b": 7.823, "c": 12.432, "beta": 103.98}, "sites": [["In", "8f", 0.2716, 0.1696, 0.3565], ["Sn", "4e", 0, 0.9228, 0.25], ["Sn", "8f", 0.1179, 0.2128, 0.0393], ["F", "8f", 0.0862, 0.0983, 0.3657], ["F", "8f", 0.1359, 0.0365, 0.1777], ["F", "8f", 0.2014, 0.3572, 0.1729], ["F", "8f", 0.227, 0.4027, 0.9614]], "relaxed_in": "r²SCAN+rVV10", "starting_structure": "a calculated one from the Alexandria database"}, "values": {"sites": {"Sn1": {"isomer_shift_mm_per_s": 3.09, "quadrupole_splitting_mm_per_s": 1.92, "Vzz_1e21_V_per_m2": -22.8, "asymmetry": 0.33, "Vzz_axis": "along b"}, "Sn2": {"isomer_shift_mm_per_s": 3.15, "quadrupole_splitting_mm_per_s": 2.16, "Vzz_1e21_V_per_m2": -25.9, "asymmetry": 0.18, "Vzz_axis": "at 43° to its shortest bond (to F)"}}, "mean_isomer_shift_mm_per_s": 3.13}, "ground_state": {"method": "r²SCAN+rVV10", "program": "dft", "energy_above_hull_meV_per_atom": 110, "magnetic_order": "none"}, "notes_on_the_results": {"notes": ["By Löwdin's projections, Sn1's valence shell holds 1.65 s and 1.28 p electrons, of which the p orbital along the axis of Vzz holds 0.58 electrons, and the two across it 0.35 each on average; Sn2's valence shell holds 1.68 s and 1.20 p electrons, of which the p orbital along the axis of Vzz holds 0.59 electrons, and the two across it 0.31 each on average. These counts move charge from anions to cations, so they compare only between sites with like neighbours, and to about 0.03 electron. In our tests such counts followed large changes of a gradient, but not always those of about 10%. In a few test crystals an s electron was worth about +3.6 mm/s of shift, and a p electron −0.4.", "The remaining notes are on the crystal's structure and ground state.", "The crystal's relaxation moved far from the starting structure.", "The crystal's strongest bonds, judged by their lengths, formed chains before its relaxation, and now form a three-dimensional network.", "Started from a learned potential's guess instead, DFT relaxes the crystal into another form, with space group C2/c and 19.93 Å³ per atom, which is 18 meV per atom lower, and which the energy above the hull doesn't count."]}, "run_times": {"this_property": ["r²SCAN+rVV10 single point with electric field gradients (26 atoms, 72 k-points): 19 s on 16 vCPUs (AMD EPYC).", "r²SCAN+rVV10 single point (26 atoms, 72 k-points): 21 s on 16 vCPUs (AMD EPYC).", "Together these used 11 vCPU-minutes."]}}